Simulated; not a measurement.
{"formula": "BaNdMn2O5", "space_group": "P4/mmm", "property": "magnetic moments under pressure", "method": {"name": "r²SCAN+U (U = 1.7 eV on Mn), from cells of slightly less and more volume with the shape and atoms relaxed, at 0 K", "program": "our DFT code", "known_error": "In our tests of r²SCAN on three strongly magnetic metals, the net moment's fall with pressure was within 12% of the measured one in two of them, but three times too small in YFe₂, and in 29 crystals whose d ln m/d ln V was 1 or more, another meta-GGA found no magnetic order in half, and typically differed by a factor of two in the rest; none of those tests used our PAW files with 4f in the core."}, "notes": ["The remaining notes are on the crystal's structure and ground state.", "Nd is calculated as trivalent, with its 4f electrons held in the core, so their moment and levels are left out. Its PAW file is pslibrary's, regenerated with an added f projector that was set by agreement with VASP.", "r²SCAN+U can choose the wrong magnetic order, or give one to a crystal that really has none."], "caution": "The crystal's structure or ground state is in some doubt; see the notes after the results.", "values": {"log_moment_slope_with_log_volume": 0.25, "hydrostatic_bulk_modulus_GPa": 126}, "structure": {"cell": {"a": 3.981, "c": 7.709}, "sites": [["Ba", "1a", 0, 0, 0], ["Nd", "1b", 0, 0, 0.5], ["Mn", "2h", 0.5, 0.5, 0.2614], ["O", "1c", 0.5, 0.5, 0], ["O", "4i", 0, 0.5, 0.3057]], "relaxed_in": "r²SCAN+U (U = 1.7 eV on Mn)", "starting_structure": "a calculated one from the Materials Project"}, "ground_state": {"method": "r²SCAN+U", "program": "our DFT code", "energy_above_hull_meV_per_atom": 0, "magnetic_order_without_4f_moments": "antiferromagnetic", "kind_of_order_is_decided_in_this_method": false}, "notes_on_the_results": {"notes": ["With 2% less and more volume (steps of 0.02 in ln V), and the shape and atoms relaxed, in the same magnetic order, the pressure changes by +2.63 and −2.43 GPa, which is a bulk modulus of 126 GPa. Each 1% of volume changes a by 0.23% and c by 0.54%.", "The integral of the spin density's size, which is 1.00 μB per atom, changes by −0.51% when squeezed and by +0.50% when stretched, so d ln m/d ln V is 0.25.", "The remaining notes are on the crystal's structure and ground state.", "The Mn ions lie on a symmetry axis and, by a rough count from the net moment, may have their d level partly filled, and no run started from a Jahn–Teller distortion that alternates from ion to ion. So r²SCAN+U could have missed a gap that needs such a distortion, or an order of the orbitals or charges.", "The crystal comes out as a metal with its U, which suits insulators: a U favours moments, and an order of charges or orbitals that would open a gap can be missed."]}, "run_times": {"this_property": ["Our DFT code, r²SCAN+U relaxation in a fixed cell, 5 runs (9 atoms, 810 k-points, spin-polarised): from 26 s (2 steps) to 40 s (3 steps) on 16 vCPUs (AMD EPYC), summing to 2.6 min."]}}